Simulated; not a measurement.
{"formula": "Y(BH4)3", "space_group": "Fm-3c", "property": "point defect", "of": {"defect": "Ho on Y's site"}, "method": {"name": "r²SCAN supercell at one k-point, searched from several starting structures in PBEsol, corrected for its size, and set against HSE06's band edges, with the 4f electrons of Ho held in the core, as many as Ho³⁺ has", "program": "VASP 6.6.1, with our DFT code for the band edges and the permittivity, and pydefect 0.10.1 for the correction", "known_error": "This sort of defect wasn't checked systematically, but donors' levels deeper than 0.1 eV were 0.4 eV from measured ones on average, and anion vacancies' 0.6 eV; any level at which the 4f shell of Ho gains or loses an electron is missing, and so is any charge that needs one; formation energies were 0.5 eV off for Schottky and Frenkel pairs, nearly all in halides, and a like calculation of neutral oxygen vacancies was 0.8 eV off."}, "notes": ["The 4f electrons of Ho are held in the core, so any band edge, level or trapping that they would bring is left out.", "An electron that might trap itself beside it wasn't sought. This Ho has no valence electron left to give once the defect's charge is 0, so at +2 the further holes are on the host's atoms. Only the nearest neighbours are listed, so longer bonds may be left out. HSE06 often makes so wide a gap too narrow, by a few tenths of an eV or, in the widest, by over 2 eV, so levels may lie further from one edge or both than is given, and one just inside the true gap may be missed. The edges' error also passes into the formation energies of charged states, and of those with a shallow or localised carrier.", "The remaining notes are on the crystal's structure and ground state.", "The gap in r²SCAN is typically 20 to 30% too narrow, by our tests."], "caution": "Some of these results are doubtful; see the notes after them.", "structure": {"cell": {"a": 10.993}, "sites": [["Y", "8b", 0, 0, 0], ["B", "24c", 0.25, 0, 0], ["H", "96i", 0, 0.0927, 0.1886]], "relaxed_in": "r²SCAN", "starting_structure": "a calculated one from the Open Quantum Materials Database"}, "values": {"host_band_gap_eV": 5.89, "stable_charges": [0], "further_charges_may_be_stable": true, "transition_levels": [], "formation_energy_with_fermi_level_at_valence_band_top_eV": {"0": 0.1}, "formation_energy_with_fermi_level_in_mid_gap_eV": 0.1, "growth_for_these_energies": {"chemical_potentials_from_elements_at_0_K_eV": {"Ho": -2.33, "Y": -2.27}, "in_equilibrium_with": ["solid YH₃ from the Materials Project", "solid YB₄ from the Materials Project", "solid HoH₃ from the Materials Project"]}}, "ground_state": {"method": "r²SCAN", "program": "our DFT code", "energy_above_hull_meV_per_atom": 0, "magnetic_order": "none"}, "notes_on_the_results": {"notes": ["Charges from +2 to −2 were calculated, in a supercell of 128 atoms whose images lie 11.0 Å apart. There, at one mean-value k-point, away from Γ, VASP relaxed 17 defect structures with PBEsol, and then, with r²SCAN, the best at each charge that the defect held. A relaxation stops, often at its first step in the second functional, once it is predicted to gain under 4 meV more in the first or 8 meV in the second, and that gain is counted. One that runs out of steps may have up to 50 meV left. The size correction (after Kumagai and Oba) uses a static permittivity of 5.0.", "Aligned by the mean electrostatic potential, HSE06's valence-band top lies 0.54 eV below r²SCAN's, and its conduction-band bottom 0.28 eV above r²SCAN's, whose gap is 5.07 eV with the supercell's settings. Unless it is said below, a deep level stays put while those edges move, so its depth changes by that edge's shift.", "At a charge of 0, it has 12 H at 2.30 Å and 6 B at 2.74 Å, where Y had 12 H at 2.31 Å and 6 B at 2.75 Å. At a charge of +2, it has 10 H at 2.15 to 2.43 Å and 5 B at 2.57 to 2.72 Å, where Y had 12 H at 2.31 Å and 6 B at 2.75 Å (of which 1 B is now 4.04 Å away and 2 H are now 3.32 Å away), and one H atom has moved 2.9 Å off its site, and two H have formed a bond of 0.86 Å.", "By these energies the crystal can't form from H₂ at 1000 K and 1 bar (−0.71 eV for H), so the growth that needs the least of that gas is taken, whether or not it is the best.", "These further numbers aren't settled. The distortion that traps the hole costs 2.14 eV, so that its light would peak at 2.93 eV.", "At a charge of +2, but for the move of the valence-band top to HSE06's, holes are bound hardly more deeply than in the perfect crystal, if at all, and may lie on the host. So that charge isn't counted. Whether a charge more positive than 0 is stable isn't known, since that turns on an energy that this method can't give.", "These numbers aren't settled, and are only for information. With the Fermi level at the valence-band top, the formation energy came out at −2.69 eV at a charge of +2 and −0.72 eV at +1. Counted from the valence-band top, the runs put the level (+2/0) at 1.40 eV."]}, "run_times": {"this_property": ["Our DFT code, r²SCAN single point (32 atoms, 3×3×3 k-mesh): 4 s on 4 vCPUs (AMD EPYC).", "Our DFT code, HSE06 single point (32 atoms, 16 k-points): 14 s on 16 vCPUs (Intel Xeon).", "Our DFT code, r²SCAN single point with band energies (32 atoms, 4×4×4 k-mesh, bands at 4 k-points): 4 s on 4 vCPUs (AMD EPYC).", "Our DFT code, r²SCAN DFPT Γ-point phonons, permittivity and Born charges with their ground state (32 atoms, 3×3×3 k-mesh, further k-points of its own for the field's response): 15 s on 16 vCPUs (AMD EPYC).", "pydefect, finite-size charge corrections, 18 runs: 2 to 5 s each on 4 vCPUs (AMD EPYC), summing to 49 s.", "Its runs, timed or not, include those on the perfect crystal, and any on an element, but not those behind its hull of competing phases."]}}